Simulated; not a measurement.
{"material": "amorphous Sc₀.₉Ta₀.₁O₁.₆ on 4H-SiC", "family": "amorphous insulators on GaN and silicon carbide", "design": {"channel": "4H-SiC", "host": "Sc", "guest": "Ta", "share": 0.1, "nitrogen": 0}, "what": "one periodic stack of amorphous Sc₀.₉Ta₀.₁O₁.₆ and 4H-SiC(0001), with two interfaces", "formula": "Sc34Ta4C120H24O73Si120", "method": "Quenched from the melt with the learned potential PET-MAD, and partly relaxed in r²SCAN with the channel's inner planes held. The barriers use this stack's line-up, HSE06 edges for the channel, and dielectric-dependent PBE0 edges for the vibrating glass. The channel is two mirrored halves, whose backs are capped with hydrogen and face each other across a gap.", "check_against_measurements": {"summary": "Barriers for holes were compared with 18 photoemission values from three groups, mostly of simple oxides on GaN. A change of insulator within one group's values was 0.63 eV off, against 1.03 eV for predicting no change, but among the metal oxides alone it was hardly better than predicting no change. Barriers for electrons failed the same check (1.6 eV off, no better than no change), and oxynitrides, the interface's own dipole and the other properties are unchecked.", "properties": {"barrier for holes": {"bar": "missed, with an error in a change of 0.63 eV, where 0.5 was allowed and predicting no change gives 1.03", "least_change_taken_as_resolved": "0.65 eV"}}, "failed": {"barrier for electrons": "an error in a change of 1.63 eV, against a bar of 0.50 and 1.60 for predicting no change"}}, "known_limit": "Against 12 measured cases on GaN and SiC, ten of this method's conduction edges were within about 0.8 eV, as often high as low. MgO's was about 3 eV too low, and that of an oxide of Al and Ti 1.5 eV too high. So a change in the barrier for electrons between insulators was no better than predicting none.", "caveats": ["By our own rule, a cell is partly crystallised if its cations' strongest Bragg peak is over half a perfect crystal's. Glassy ones have 0.15 to 0.4 of it, and some lie between.", "The hybrid's gaps of these glasses can miss those of real films by about 2 eV either way. Silica's is 9.9 eV against a measured 8.9 (Afanas'ev and Stesmans, 2000), and MgO's barriers on GaN are 2.3 eV for holes and 0.1 for electrons, against a measured 1.2 and 2.8 (Supardan and colleagues, 2019)."], "caution": "Some of these results are doubtful; see the notes after them.", "quench_ps": 13.8, "partly_crystallised": false, "strongest_bragg_peak_of_the_cations": 0.438, "barriers_ev": {"electrons": 0.395, "holes": 2.22}, "r2scan_gap_at_one_k_point_ev": 2.49, "largest_force_left_ev_angstrom": 0.052, "structure_from_learned_potential": {"lattice_angstrom": [[9.228, 5.328, 0.0], [-9.228, 5.328, 0.0], [0.0, 0.0, 43.432]], "sites_fractional": [["Si", 0.9976, 0.499, 0.6315], ["Si", 0.1739, 0.84, 0.633], ["Si", 0.0027, 0.0032, 0.6319], ["Si", 0.1671, 0.3342, 0.631], ["Si", 0.3327, 0.671, 0.6312], ["Si", 0.3352, 0.1725, 0.632], ["Si", 0.5015, 0.5034, 0.6307], ["Si", 0.6655, 0.8336, 0.6304], ["Si", 0.5021, 0.0054, 0.6298], ["Si", 0.6663, 0.3367, 0.6312], ["Si", 0.8367, 0.6714, 0.6334], ["Si", 0.8325, 0.1676, 0.6316], ["C", 0.1653, 0.6688, 0.6175], ["C", 0.3353, 0.0055, 0.6167], ["C", 0.1675, 0.1683, 0.6166], ["C", 0.3336, 0.5034, 0.6171], ["C", 0.4997, 0.8359, 0.6162], ["C", 0.5004, 0.3362, 0.6166], ["C", 0.6692, 0.6687, 0.6168], ["C", 0.8348, 0.0016, 0.6174], ["C", 0.6686, 0.1709, 0.6164], ["C", 0.8335, 0.5032, 0.6173], ["C", 0.0042, 0.837, 0.6182], ["C", 0.9999, 0.3336, 0.6169], ["Si", 0.1662, 0.6672, 0.5736], ["Si", 0.3331, 0.0009, 0.5732], ["Si", 0.1667, 0.1666, 0.5732], ["Si", 0.3332, 0.5006, 0.5733], ["Si", 0.4996, 0.8335, 0.5729], ["Si", 0.4999, 0.3336, 0.5731], ["Si", 0.6674, 0.6668, 0.5733], ["Si", 0.8339, 0.0004, 0.5734], ["Si", 0.6672, 0.1676, 0.573], ["Si", 0.8333, 0.5009, 0.5735], ["Si", 0.0009, 0.8339, 0.5739], ["Si", 0.9998, 0.3332, 0.5733], ["C", 0.1667, 0.5, 0.5586], ["C", 0.3333, 0.8333, 0.5586], ["C", 0.1667, 1.0, 0.5586], ["C", 0.3333, 0.3333, 0.5586], ["C", 0.5, 0.6667, 0.5586], ["C", 0.5, 0.1667, 0.5586], ["C", 0.6667, 0.5, 0.5586], ["C", 0.8333, 0.8333, 0.5586], ["C", 0.6667, 1.0, 0.5586], ["C", 0.8333, 0.3333, 0.5586], ["C", 0.0, 0.6667, 0.5586], ["C", 0.0, 0.1667, 0.5586], ["Si", 0.1667, 0.5, 0.515], ["Si", 0.3333, 0.8333, 0.515], ["Si", 0.1667, 1.0, 0.515], ["Si", 0.3333, 0.3333, 0.515], ["Si", 0.5, 0.6667, 0.515], ["Si", 0.5, 0.1667, 0.515], ["Si", 0.6667, 0.5, 0.515], ["Si", 0.8333, 0.8333, 0.515], ["Si", 0.6667, 1.0, 0.515], ["Si", 0.8333, 0.3333, 0.515], ["Si", 0.0, 0.6667, 0.515], ["Si", 0.0, 0.1667, 0.515], ["C", 0.1667, 0.6667, 0.5005], ["C", 0.3333, 0.0, 0.5005], ["C", 0.1667, 0.1667, 0.5005], ["C", 0.3333, 0.5, 0.5005], ["C", 0.5, 0.8333, 0.5005], ["C", 0.5, 0.3333, 0.5005], ["C", 0.6667, 0.6667, 0.5005], ["C", 0.8333, 0.0, 0.5005], ["C", 0.6667, 0.1667, 0.5005], ["C", 0.8333, 0.5, 0.5005], ["C", 0.0, 0.8333, 0.5005], ["C", 0.0, 0.3333, 0.5005], ["Si", 0.1667, 0.6667, 0.457], ["Si", 0.3333, 0.0, 0.457], ["Si", 0.1667, 0.1667, 0.457], ["Si", 0.3333, 0.5, 0.457], ["Si", 0.5, 0.8333, 0.457], ["Si", 0.5, 0.3333, 0.457], ["Si", 0.6667, 0.6667, 0.457], ["Si", 0.8333, 0.0, 0.457], ["Si", 0.6667, 0.1667, 0.457], ["Si", 0.8333, 0.5, 0.457], ["Si", 0.0, 0.8333, 0.457], ["Si", 0.0, 0.3333, 0.457], ["C", 1.0, 0.5, 0.4427], ["C", 0.1667, 0.8333, 0.4427], ["C", 0.0, 0.0, 0.4427], ["C", 0.1667, 0.3333, 0.4427], ["C", 0.3333, 0.6667, 0.4427], ["C", 0.3333, 0.1667, 0.4427], ["C", 0.5, 0.5, 0.4427], ["C", 0.6667, 0.8333, 0.4427], ["C", 0.5, 1.0, 0.4427], ["C", 0.6667, 0.3333, 0.4427], ["C", 0.8333, 0.6667, 0.4427], ["C", 0.8333, 0.1667, 0.4427], ["Si", 1.0, 0.5, 0.3991], ["Si", 0.1667, 0.8333, 0.3991], ["Si", 0.0, 0.0, 0.3991], ["Si", 0.1667, 0.3333, 0.3991], ["Si", 0.3333, 0.6667, 0.3991], ["Si", 0.3333, 0.1667, 0.3991], ["Si", 0.5, 0.5, 0.3991], ["Si", 0.6667, 0.8333, 0.3991], ["Si", 0.5, 1.0, 0.3991], ["Si", 0.6667, 0.3333, 0.3991], ["Si", 0.8333, 0.6667, 0.3991], ["Si", 0.8333, 0.1667, 0.3991], ["C", 0.1667, 0.6667, 0.3846], ["C", 0.3333, 0.0, 0.3846], ["C", 0.1667, 0.1667, 0.3846], ["C", 0.3333, 0.5, 0.3846], ["C", 0.5, 0.8333, 0.3846], ["C", 0.5, 0.3333, 0.3846], ["C", 0.6667, 0.6667, 0.3846], ["C", 0.8333, 0.0, 0.3846], ["C", 0.6667, 0.1667, 0.3846], ["C", 0.8333, 0.5, 0.3846], ["C", 0.0, 0.8333, 0.3846], ["C", 0.0, 0.3333, 0.3846], ["H", 0.1667, 0.6667, 0.3599], ["H", 0.3333, 0.0, 0.3599], ["H", 0.1667, 0.1667, 0.3599], ["H", 0.3333, 0.5, 0.3599], ["H", 0.5, 0.8333, 0.3599], ["H", 0.5, 0.3333, 0.3599], ["H", 0.6667, 0.6667, 0.3599], ["H", 0.8333, 0.0, 0.3599], ["H", 0.6667, 0.1667, 0.3599], ["H", 0.8333, 0.5, 0.3599], ["H", 0.0, 0.8333, 0.3599], ["H", 0.0, 0.3333, 0.3599], ["Si", 0.9975, 0.5001, 1.0], ["Si", 0.1684, 0.8343, 0.0004], ["Si", 0.9979, 0.9992, 0.9992], ["Si", 0.1653, 0.3317, 0.0008], ["Si", 0.3351, 0.6685, 0.0002], ["Si", 0.3315, 0.1659, 0.9987], ["Si", 0.4967, 0.4978, 0.9999], ["Si", 0.6649, 0.8315, 0.9984], ["Si", 0.5, 0.0015, 0.9991], ["Si", 0.6647, 0.3341, 0.0001], ["Si", 0.8287, 0.6643, 0.0006], ["Si", 0.8309, 0.1654, 0.9994], ["C", 0.1669, 0.667, 0.0143], ["C", 0.3341, 0.0011, 0.014], ["C", 0.1647, 0.1646, 0.014], ["C", 0.3314, 0.4998, 0.0145], ["C", 0.5013, 0.8352, 0.0135], ["C", 0.4968, 0.3316, 0.0142], ["C", 0.6639, 0.6666, 0.0143], ["C", 0.8311, 0.9979, 0.0134], ["C", 0.6655, 0.1663, 0.0142], ["C", 0.8319, 0.5003, 0.0145], ["C", 0.9988, 0.8326, 0.0137], ["C", 0.9979, 0.332, 0.0141], ["Si", 0.1667, 0.6667, 0.0579], ["Si", 0.334, 0.0006, 0.0577], ["Si", 0.1664, 0.1661, 0.0578], ["Si", 0.333, 0.4999, 0.058], ["Si", 0.5007, 0.834, 0.0576], ["Si", 0.4991, 0.3328, 0.0577], ["Si", 0.6662, 0.6669, 0.0578], ["Si", 0.8328, 0.9994, 0.0575], ["Si", 0.6663, 0.1663, 0.0577], ["Si", 0.833, 0.5, 0.058], ["Si", 0.9997, 0.8334, 0.0577], ["Si", 0.9993, 0.333, 0.0578], ["C", 0.1667, 0.5, 0.0723], ["C", 0.3333, 0.8333, 0.0723], ["C", 0.1667, 1.0, 0.0723], ["C", 0.3333, 0.3333, 0.0723], ["C", 0.5, 0.6667, 0.0723], ["C", 0.5, 0.1667, 0.0723], ["C", 0.6667, 0.5, 0.0723], ["C", 0.8333, 0.8333, 0.0723], ["C", 0.6667, 1.0, 0.0723], ["C", 0.8333, 0.3333, 0.0723], ["C", 0.0, 0.6667, 0.0723], ["C", 0.0, 0.1667, 0.0723], ["Si", 0.1667, 0.5, 0.1159], ["Si", 0.3333, 0.8333, 0.1159], ["Si", 0.1667, 1.0, 0.1159], ["Si", 0.3333, 0.3333, 0.1159], ["Si", 0.5, 0.6667, 0.1159], ["Si", 0.5, 0.1667, 0.1159], ["Si", 0.6667, 0.5, 0.1159], ["Si", 0.8333, 0.8333, 0.1159], ["Si", 0.6667, 1.0, 0.1159], ["Si", 0.8333, 0.3333, 0.1159], ["Si", 0.0, 0.6667, 0.1159], ["Si", 0.0, 0.1667, 0.1159], ["C", 0.1667, 0.6667, 0.1305], ["C", 0.3333, 0.0, 0.1305], ["C", 0.1667, 0.1667, 0.1305], ["C", 0.3333, 0.5, 0.1305], ["C", 0.5, 0.8333, 0.1305], ["C", 0.5, 0.3333, 0.1305], ["C", 0.6667, 0.6667, 0.1305], ["C", 0.8333, 0.0, 0.1305], ["C", 0.6667, 0.1667, 0.1305], ["C", 0.8333, 0.5, 0.1305], ["C", 0.0, 0.8333, 0.1305], ["C", 0.0, 0.3333, 0.1305], ["Si", 0.1667, 0.6667, 0.1739], ["Si", 0.3333, 0.0, 0.1739], ["Si", 0.1667, 0.1667, 0.1739], ["Si", 0.3333, 0.5, 0.1739], ["Si", 0.5, 0.8333, 0.1739], ["Si", 0.5, 0.3333, 0.1739], ["Si", 0.6667, 0.6667, 0.1739], ["Si", 0.8333, 0.0, 0.1739], ["Si", 0.6667, 0.1667, 0.1739], ["Si", 0.8333, 0.5, 0.1739], ["Si", 0.0, 0.8333, 0.1739], ["Si", 0.0, 0.3333, 0.1739], ["C", 1.0, 0.5, 0.1883], ["C", 0.1667, 0.8333, 0.1883], ["C", 0.0, 0.0, 0.1883], ["C", 0.1667, 0.3333, 0.1883], ["C", 0.3333, 0.6667, 0.1883], ["C", 0.3333, 0.1667, 0.1883], ["C", 0.5, 0.5, 0.1883], ["C", 0.6667, 0.8333, 0.1883], ["C", 0.5, 1.0, 0.1883], ["C", 0.6667, 0.3333, 0.1883], ["C", 0.8333, 0.6667, 0.1883], ["C", 0.8333, 0.1667, 0.1883], ["Si", 1.0, 0.5, 0.2319], ["Si", 0.1667, 0.8333, 0.2319], ["Si", 0.0, 0.0, 0.2319], ["Si", 0.1667, 0.3333, 0.2319], ["Si", 0.3333, 0.6667, 0.2319], ["Si", 0.3333, 0.1667, 0.2319], ["Si", 0.5, 0.5, 0.2319], ["Si", 0.6667, 0.8333, 0.2319], ["Si", 0.5, 1.0, 0.2319], ["Si", 0.6667, 0.3333, 0.2319], ["Si", 0.8333, 0.6667, 0.2319], ["Si", 0.8333, 0.1667, 0.2319], ["C", 0.1667, 0.6667, 0.2464], ["C", 0.3333, 0.0, 0.2464], ["C", 0.1667, 0.1667, 0.2464], ["C", 0.3333, 0.5, 0.2464], ["C", 0.5, 0.8333, 0.2464], ["C", 0.5, 0.3333, 0.2464], ["C", 0.6667, 0.6667, 0.2464], ["C", 0.8333, 0.0, 0.2464], ["C", 0.6667, 0.1667, 0.2464], ["C", 0.8333, 0.5, 0.2464], ["C", 0.0, 0.8333, 0.2464], ["C", 0.0, 0.3333, 0.2464], ["H", 0.1667, 0.6667, 0.271], ["H", 0.3333, 0.0, 0.271], ["H", 0.1667, 0.1667, 0.271], ["H", 0.3333, 0.5, 0.271], ["H", 0.5, 0.8333, 0.271], ["H", 0.5, 0.3333, 0.271], ["H", 0.6667, 0.6667, 0.271], ["H", 0.8333, 0.0, 0.271], ["H", 0.6667, 0.1667, 0.271], ["H", 0.8333, 0.5, 0.271], ["H", 0.0, 0.8333, 0.271], ["H", 0.0, 0.3333, 0.271], ["O", 0.6464, 0.9924, 0.7901], ["O", 0.8264, 0.1559, 0.8494], ["Sc", 0.8166, 0.0084, 0.8159], ["Sc", 0.7045, 0.7123, 0.7594], ["O", 0.166, 0.8594, 0.8474], ["Sc", 0.6677, 0.6975, 0.8663], ["O", 0.4984, 0.501, 0.9627], ["Ta", 0.5257, 0.3611, 0.8139], ["O", 0.8206, 0.3142, 0.7821], ["O", 0.9938, 0.1575, 0.7917], ["O", 0.3018, 0.656, 0.8418], ["Sc", 0.9438, 0.8266, 0.7051], ["O", 0.5135, 0.8592, 0.7148], ["O", 0.9886, 0.4817, 0.6691], ["O", 0.7669, 0.1535, 0.7297], ["O", 0.0041, 0.5029, 0.9625], ["O", 0.0128, 0.013, 0.6708], ["O", 0.3095, 0.539, 0.72], ["O", 0.6632, 0.0139, 0.9089], ["Sc", 0.9774, 0.2849, 0.7594], ["O", 0.3249, 0.8529, 0.7925], ["O", 0.6674, 0.3348, 0.963], ["O", 0.1545, 0.9969, 0.9112], ["O", 0.335, 0.1887, 0.6698], ["O", 0.321, 0.3376, 0.899], ["Sc", 0.7334, 0.9896, 0.7016], ["O", 0.8515, 0.6992, 0.8507], ["Sc", 0.8406, 0.4919, 0.7606], ["Sc", 0.1823, 0.6995, 0.8769], ["Sc", 0.4849, 0.318, 0.8827], ["O", 0.9934, 0.9969, 0.9606], ["O", 0.4932, 0.4806, 0.845], ["O", 0.8479, 0.6849, 0.6707], ["Sc", 0.4881, 0.8055, 0.8099], ["O", 0.0234, 0.6444, 0.7933], ["O", 0.3402, 0.2865, 0.7253], ["O", 0.6591, 0.5125, 0.8974], ["Sc", 0.8109, 0.3233, 0.6985], ["Sc", 0.6383, 0.1439, 0.765], ["O", 0.8062, 0.3197, 0.8964], ["O", 0.4165, 0.0464, 0.732], ["O", 0.3191, 0.157, 0.9608], ["Sc", 0.6505, 0.1317, 0.8689], ["O", 0.5052, 0.6682, 0.78], ["Sc", 0.1217, 0.5316, 0.8153], ["Sc", 0.997, 0.8072, 0.9382], ["O", 0.6559, 0.8299, 0.6677], ["O", 0.0029, 0.176, 0.9077], ["Sc", 0.3362, 0.0046, 0.9312], ["Ta", 0.3288, 0.9938, 0.8223], ["Sc", 0.8375, 0.5163, 0.8759], ["Sc", 0.1552, 0.1976, 0.8194], ["Sc", 0.9674, 0.8079, 0.8123], ["O", 0.9198, 0.7087, 0.7447], ["Sc", 0.3272, 0.5003, 0.8707], ["Sc", 0.1439, 0.7922, 0.7619], ["Sc", 0.3616, 0.485, 0.7589], ["O", 0.8212, 0.1558, 0.9615], ["Sc", 0.0135, 0.8896, 0.8759], ["O", 0.2017, 0.8557, 0.6706], ["Sc", 0.5402, 0.3853, 0.7015], ["O", 0.1664, 0.3231, 0.6687], ["O", 0.5003, 0.0103, 0.6675], ["O", 0.6611, 0.8274, 0.9594], ["O", 0.4777, 0.1691, 0.7913], ["O", 0.2127, 0.7457, 0.7233], ["O", 0.0058, 0.696, 0.8999], ["O", 0.1411, 0.008, 0.7235], ["O", 0.5056, 0.1623, 0.9048], ["O", 0.8218, 0.6675, 0.9624], ["O", 0.3398, 0.1743, 0.8403], ["Sc", 0.4965, 0.6614, 0.697], ["O", 0.0011, 0.5093, 0.8537], ["O", 0.4988, 0.0028, 0.9604], ["O", 0.0544, 0.2185, 0.7234], ["O", 0.3312, 0.678, 0.6692], ["O", 0.8202, 0.1631, 0.6695], ["O", 0.5643, 0.5586, 0.7283], ["O", 0.9725, 0.4504, 0.73], ["O", 0.835, 0.8314, 0.9063], ["O", 0.7879, 0.8583, 0.7234], ["O", 0.174, 0.5131, 0.8975], ["O", 0.1704, 0.9768, 0.7887], ["Ta", 0.1665, 0.1773, 0.6981], ["O", 0.6793, 0.3584, 0.73], ["Sc", 0.1505, 0.5511, 0.7018], ["Sc", 0.6425, 0.626, 0.9338], ["O", 0.6633, 0.3392, 0.6691], ["O", 0.1533, 0.3563, 0.8443], ["O", 0.6691, 0.498, 0.7885], ["O", 0.0059, 0.9991, 0.8396], ["O", 0.3311, 0.8345, 0.9076], ["Sc", 0.4934, 0.8237, 0.9275], ["Sc", 0.8365, 0.0107, 0.9295], ["Sc", 0.9824, 0.3106, 0.8752], ["O", 0.5148, 0.6709, 0.9012], ["O", 0.1721, 0.8426, 0.9624], ["O", 0.1678, 0.3327, 0.9626], ["O", 0.3447, 0.3138, 0.7891], ["O", 0.4772, 0.9893, 0.8432], ["Sc", 0.3092, 0.1337, 0.7564], ["O", 0.644, 0.8323, 0.8409], ["Ta", 0.3722, 0.9062, 0.7011], ["O", 0.6322, 0.3276, 0.8469], ["Sc", 0.1808, 0.1934, 0.9296], ["Sc", 0.1654, 0.5029, 0.9424], ["Sc", 0.687, 0.2064, 0.9348], ["O", 0.5041, 0.5076, 0.6685], ["O", 0.168, 0.4537, 0.7783], ["O", 0.8241, 0.8374, 0.7934], ["O", 0.3396, 0.6718, 0.9619]]}, "structure_after_r2scan": {"lattice_angstrom": [[9.228, 5.328, 0.0], [-9.228, 5.328, 0.0], [0.0, 0.0, 43.432]], "sites_fractional": [["Si", 0.9973, 0.4972, 0.6314], ["Si", 0.1735, 0.8382, 0.6329], ["Si", 0.0024, 0.0019, 0.6316], ["Si", 0.1673, 0.3336, 0.631], ["Si", 0.3331, 0.67, 0.6312], ["Si", 0.3354, 0.1715, 0.6316], ["Si", 0.5022, 0.502, 0.6305], ["Si", 0.6656, 0.8321, 0.6301], ["Si", 0.5021, 0.0039, 0.6297], ["Si", 0.6667, 0.3356, 0.6308], ["Si", 0.837, 0.6702, 0.633], ["Si", 0.8324, 0.166, 0.6313], ["C", 0.1653, 0.6673, 0.6177], ["C", 0.3354, 0.0043, 0.6168], ["C", 0.1675, 0.1676, 0.6166], ["C", 0.334, 0.5025, 0.6173], ["C", 0.4998, 0.835, 0.6162], ["C", 0.5008, 0.3352, 0.6164], ["C", 0.6695, 0.6677, 0.6166], ["C", 0.8345, 0.0002, 0.6173], ["C", 0.6685, 0.1695, 0.6164], ["C", 0.8339, 0.5022, 0.6172], ["C", 0.0044, 0.8362, 0.6181], ["C", 0.0001, 0.3325, 0.6168], ["Si", 0.1661, 0.6668, 0.5736], ["Si", 0.3332, 0.0008, 0.5733], ["Si", 0.1666, 0.1664, 0.5732], ["Si", 0.3333, 0.5005, 0.5733], ["Si", 0.4996, 0.8332, 0.5729], ["Si", 0.5001, 0.3334, 0.573], ["Si", 0.6675, 0.6666, 0.5732], ["Si", 0.8338, 0.0001, 0.5733], ["Si", 0.6671, 0.1673, 0.573], ["Si", 0.8334, 0.5007, 0.5735], ["Si", 0.001, 0.8337, 0.5739], ["Si", 0.9998, 0.3329, 0.5733], ["C", 0.1667, 0.5, 0.5586], ["C", 0.3333, 0.8333, 0.5586], ["C", 0.1667, 1.0, 0.5586], ["C", 0.3333, 0.3333, 0.5586], ["C", 0.5, 0.6667, 0.5586], ["C", 0.5, 0.1667, 0.5586], ["C", 0.6667, 0.5, 0.5586], ["C", 0.8333, 0.8333, 0.5586], ["C", 0.6667, 1.0, 0.5586], ["C", 0.8333, 0.3333, 0.5586], ["C", 0.0, 0.6667, 0.5586], ["C", 0.0, 0.1667, 0.5586], ["Si", 0.1667, 0.5, 0.515], ["Si", 0.3333, 0.8333, 0.515], ["Si", 0.1667, 1.0, 0.515], ["Si", 0.3333, 0.3333, 0.515], ["Si", 0.5, 0.6667, 0.515], ["Si", 0.5, 0.1667, 0.515], ["Si", 0.6667, 0.5, 0.515], ["Si", 0.8333, 0.8333, 0.515], ["Si", 0.6667, 1.0, 0.515], ["Si", 0.8333, 0.3333, 0.515], ["Si", 0.0, 0.6667, 0.515], ["Si", 0.0, 0.1667, 0.515], ["C", 0.1667, 0.6667, 0.5005], ["C", 0.3333, 0.0, 0.5005], ["C", 0.1667, 0.1667, 0.5005], ["C", 0.3333, 0.5, 0.5005], ["C", 0.5, 0.8333, 0.5005], ["C", 0.5, 0.3333, 0.5005], ["C", 0.6667, 0.6667, 0.5005], ["C", 0.8333, 0.0, 0.5005], ["C", 0.6667, 0.1667, 0.5005], ["C", 0.8333, 0.5, 0.5005], ["C", 0.0, 0.8333, 0.5005], ["C", 0.0, 0.3333, 0.5005], ["Si", 0.1667, 0.6667, 0.457], ["Si", 0.3333, 0.0, 0.457], ["Si", 0.1667, 0.1667, 0.457], ["Si", 0.3333, 0.5, 0.457], ["Si", 0.5, 0.8333, 0.457], ["Si", 0.5, 0.3333, 0.457], ["Si", 0.6667, 0.6667, 0.457], ["Si", 0.8333, 0.0, 0.457], ["Si", 0.6667, 0.1667, 0.457], ["Si", 0.8333, 0.5, 0.457], ["Si", 0.0, 0.8333, 0.457], ["Si", 0.0, 0.3333, 0.457], ["C", 1.0, 0.5, 0.4427], ["C", 0.1667, 0.8333, 0.4427], ["C", 0.0, 0.0, 0.4427], ["C", 0.1667, 0.3333, 0.4427], ["C", 0.3333, 0.6667, 0.4427], ["C", 0.3333, 0.1667, 0.4427], ["C", 0.5, 0.5, 0.4427], ["C", 0.6667, 0.8333, 0.4427], ["C", 0.5, 1.0, 0.4427], ["C", 0.6667, 0.3333, 0.4427], ["C", 0.8333, 0.6667, 0.4427], ["C", 0.8333, 0.1667, 0.4427], ["Si", 1.0, 0.5, 0.3991], ["Si", 0.1667, 0.8333, 0.3991], ["Si", 0.0, 0.0, 0.3991], ["Si", 0.1667, 0.3333, 0.3991], ["Si", 0.3333, 0.6667, 0.3991], ["Si", 0.3333, 0.1667, 0.3991], ["Si", 0.5, 0.5, 0.3991], ["Si", 0.6667, 0.8333, 0.3991], ["Si", 0.5, 1.0, 0.3991], ["Si", 0.6667, 0.3333, 0.3991], ["Si", 0.8333, 0.6667, 0.3991], ["Si", 0.8333, 0.1667, 0.3991], ["C", 0.1667, 0.6667, 0.3846], ["C", 0.3333, 0.0, 0.3846], ["C", 0.1667, 0.1667, 0.3846], ["C", 0.3333, 0.5, 0.3846], ["C", 0.5, 0.8333, 0.3846], ["C", 0.5, 0.3333, 0.3846], ["C", 0.6667, 0.6667, 0.3846], ["C", 0.8333, 0.0, 0.3846], ["C", 0.6667, 0.1667, 0.3846], ["C", 0.8333, 0.5, 0.3846], ["C", 0.0, 0.8333, 0.3846], ["C", 0.0, 0.3333, 0.3846], ["H", 0.1667, 0.6667, 0.3599], ["H", 0.3333, 0.0, 0.3599], ["H", 0.1667, 0.1667, 0.3599], ["H", 0.3333, 0.5, 0.3599], ["H", 0.5, 0.8333, 0.3599], ["H", 0.5, 0.3333, 0.3599], ["H", 0.6667, 0.6667, 0.3599], ["H", 0.8333, 0.0, 0.3599], ["H", 0.6667, 0.1667, 0.3599], ["H", 0.8333, 0.5, 0.3599], ["H", 0.0, 0.8333, 0.3599], ["H", 0.0, 0.3333, 0.3599], ["Si", 0.9975, 0.4987, 0.0], ["Si", 0.1677, 0.8323, 0.0004], ["Si", 0.9979, 0.9976, 0.9992], ["Si", 0.1653, 0.3303, 0.0007], ["Si", 0.3344, 0.6666, 0.0004], ["Si", 0.3316, 0.1642, 0.9987], ["Si", 0.4968, 0.4963, 0.9999], ["Si", 0.6646, 0.8295, 0.9985], ["Si", 0.4996, 0.9994, 0.9992], ["Si", 0.6649, 0.3326, 0.9998], ["Si", 0.8288, 0.6627, 0.0007], ["Si", 0.8309, 0.1636, 0.9994], ["C", 0.1667, 0.6656, 0.0144], ["C", 0.3337, 0.9995, 0.014], ["C", 0.1649, 0.1635, 0.0138], ["C", 0.3314, 0.4984, 0.0145], ["C", 0.5009, 0.8334, 0.0135], ["C", 0.4971, 0.3303, 0.014], ["C", 0.6639, 0.6648, 0.0143], ["C", 0.8313, 0.9967, 0.0134], ["C", 0.6655, 0.165, 0.0141], ["C", 0.8318, 0.4987, 0.0145], ["C", 0.9986, 0.8313, 0.0138], ["C", 0.9978, 0.3307, 0.014], ["Si", 0.1667, 0.6664, 0.0579], ["Si", 0.3338, 0.0003, 0.0577], ["Si", 0.1664, 0.166, 0.0577], ["Si", 0.3329, 0.4997, 0.0579], ["Si", 0.5004, 0.8335, 0.0576], ["Si", 0.4992, 0.3324, 0.0576], ["Si", 0.666, 0.6665, 0.0578], ["Si", 0.8328, 0.9991, 0.0575], ["Si", 0.6662, 0.1662, 0.0576], ["Si", 0.833, 0.4997, 0.0579], ["Si", 0.9997, 0.8331, 0.0577], ["Si", 0.9993, 0.3327, 0.0577], ["C", 0.1667, 0.5, 0.0723], ["C", 0.3333, 0.8333, 0.0723], ["C", 0.1667, 1.0, 0.0723], ["C", 0.3333, 0.3333, 0.0723], ["C", 0.5, 0.6667, 0.0723], ["C", 0.5, 0.1667, 0.0723], ["C", 0.6667, 0.5, 0.0723], ["C", 0.8333, 0.8333, 0.0723], ["C", 0.6667, 1.0, 0.0723], ["C", 0.8333, 0.3333, 0.0723], ["C", 0.0, 0.6667, 0.0723], ["C", 0.0, 0.1667, 0.0723], ["Si", 0.1667, 0.5, 0.1159], ["Si", 0.3333, 0.8333, 0.1159], ["Si", 0.1667, 1.0, 0.1159], ["Si", 0.3333, 0.3333, 0.1159], ["Si", 0.5, 0.6667, 0.1159], ["Si", 0.5, 0.1667, 0.1159], ["Si", 0.6667, 0.5, 0.1159], ["Si", 0.8333, 0.8333, 0.1159], ["Si", 0.6667, 1.0, 0.1159], ["Si", 0.8333, 0.3333, 0.1159], ["Si", 0.0, 0.6667, 0.1159], ["Si", 0.0, 0.1667, 0.1159], ["C", 0.1667, 0.6667, 0.1305], ["C", 0.3333, 0.0, 0.1305], ["C", 0.1667, 0.1667, 0.1305], ["C", 0.3333, 0.5, 0.1305], ["C", 0.5, 0.8333, 0.1305], ["C", 0.5, 0.3333, 0.1305], ["C", 0.6667, 0.6667, 0.1305], ["C", 0.8333, 0.0, 0.1305], ["C", 0.6667, 0.1667, 0.1305], ["C", 0.8333, 0.5, 0.1305], ["C", 0.0, 0.8333, 0.1305], ["C", 0.0, 0.3333, 0.1305], ["Si", 0.1667, 0.6667, 0.1739], ["Si", 0.3333, 0.0, 0.1739], ["Si", 0.1667, 0.1667, 0.1739], ["Si", 0.3333, 0.5, 0.1739], ["Si", 0.5, 0.8333, 0.1739], ["Si", 0.5, 0.3333, 0.1739], ["Si", 0.6667, 0.6667, 0.1739], ["Si", 0.8333, 0.0, 0.1739], ["Si", 0.6667, 0.1667, 0.1739], ["Si", 0.8333, 0.5, 0.1739], ["Si", 0.0, 0.8333, 0.1739], ["Si", 0.0, 0.3333, 0.1739], ["C", 1.0, 0.5, 0.1883], ["C", 0.1667, 0.8333, 0.1883], ["C", 0.0, 0.0, 0.1883], ["C", 0.1667, 0.3333, 0.1883], ["C", 0.3333, 0.6667, 0.1883], ["C", 0.3333, 0.1667, 0.1883], ["C", 0.5, 0.5, 0.1883], ["C", 0.6667, 0.8333, 0.1883], ["C", 0.5, 1.0, 0.1883], ["C", 0.6667, 0.3333, 0.1883], ["C", 0.8333, 0.6667, 0.1883], ["C", 0.8333, 0.1667, 0.1883], ["Si", 1.0, 0.5, 0.2319], ["Si", 0.1667, 0.8333, 0.2319], ["Si", 0.0, 0.0, 0.2319], ["Si", 0.1667, 0.3333, 0.2319], ["Si", 0.3333, 0.6667, 0.2319], ["Si", 0.3333, 0.1667, 0.2319], ["Si", 0.5, 0.5, 0.2319], ["Si", 0.6667, 0.8333, 0.2319], ["Si", 0.5, 1.0, 0.2319], ["Si", 0.6667, 0.3333, 0.2319], ["Si", 0.8333, 0.6667, 0.2319], ["Si", 0.8333, 0.1667, 0.2319], ["C", 0.1667, 0.6667, 0.2464], ["C", 0.3333, 0.0, 0.2464], ["C", 0.1667, 0.1667, 0.2464], ["C", 0.3333, 0.5, 0.2464], ["C", 0.5, 0.8333, 0.2464], ["C", 0.5, 0.3333, 0.2464], ["C", 0.6667, 0.6667, 0.2464], ["C", 0.8333, 0.0, 0.2464], ["C", 0.6667, 0.1667, 0.2464], ["C", 0.8333, 0.5, 0.2464], ["C", 0.0, 0.8333, 0.2464], ["C", 0.0, 0.3333, 0.2464], ["H", 0.1667, 0.6667, 0.271], ["H", 0.3333, 0.0, 0.271], ["H", 0.1667, 0.1667, 0.271], ["H", 0.3333, 0.5, 0.271], ["H", 0.5, 0.8333, 0.271], ["H", 0.5, 0.3333, 0.271], ["H", 0.6667, 0.6667, 0.271], ["H", 0.8333, 0.0, 0.271], ["H", 0.6667, 0.1667, 0.271], ["H", 0.8333, 0.5, 0.271], ["H", 0.0, 0.8333, 0.271], ["H", 0.0, 0.3333, 0.271], ["O", 0.6476, 0.9789, 0.7899], ["O", 0.8237, 0.1417, 0.8499], ["Sc", 0.8157, 0.994, 0.8161], ["Sc", 0.703, 0.7057, 0.759], ["O", 0.1645, 0.8472, 0.8468], ["Sc", 0.6657, 0.6833, 0.8661], ["O", 0.4973, 0.4983, 0.9627], ["Ta", 0.5231, 0.3469, 0.8137], ["O", 0.8167, 0.3013, 0.7817], ["O", 0.9906, 0.1447, 0.7915], ["O", 0.3008, 0.6434, 0.8416], ["Sc", 0.9467, 0.8192, 0.7049], ["O", 0.5164, 0.8517, 0.7148], ["O", 0.9869, 0.4773, 0.6691], ["O", 0.7648, 0.144, 0.7295], ["O", 0.0053, 0.5017, 0.9625], ["O", 0.012, 0.0107, 0.6706], ["O", 0.3128, 0.5313, 0.7196], ["O", 0.6617, 0.0046, 0.9092], ["Sc", 0.9734, 0.2728, 0.759], ["O", 0.3255, 0.8395, 0.7924], ["O", 0.6674, 0.3314, 0.9626], ["O", 0.154, 0.9888, 0.9111], ["O", 0.3345, 0.188, 0.6696], ["O", 0.3205, 0.3264, 0.8988], ["Sc", 0.7374, 0.9836, 0.701], ["O", 0.8517, 0.6879, 0.8508], ["Sc", 0.8375, 0.4798, 0.7602], ["Sc", 0.1842, 0.6911, 0.8764], ["Sc", 0.4849, 0.3076, 0.8827], ["O", 0.9941, 0.9937, 0.9605], ["O", 0.4921, 0.4688, 0.845], ["O", 0.8479, 0.682, 0.6704], ["Sc", 0.4866, 0.7927, 0.8098], ["O", 0.0236, 0.6297, 0.7932], ["O", 0.3402, 0.2801, 0.7254], ["O", 0.6589, 0.5027, 0.8974], ["Sc", 0.8088, 0.3159, 0.6979], ["Sc", 0.6359, 0.1291, 0.7649], ["O", 0.8054, 0.3087, 0.8964], ["O", 0.4076, 0.0285, 0.7318], ["O", 0.3189, 0.1521, 0.9607], ["Sc", 0.6475, 0.1176, 0.8694], ["O", 0.5035, 0.6563, 0.7798], ["Sc", 0.1201, 0.5164, 0.8154], ["Sc", 0.9966, 0.8004, 0.9376], ["O", 0.6564, 0.8255, 0.6675], ["O", 0.002, 0.167, 0.9079], ["Sc", 0.3348, 0.9962, 0.9315], ["Ta", 0.3282, 0.9824, 0.8216], ["Sc", 0.8394, 0.5074, 0.8763], ["Sc", 0.1533, 0.1863, 0.8188], ["Sc", 0.9674, 0.7914, 0.8119], ["O", 0.9233, 0.7001, 0.7446], ["Sc", 0.3255, 0.4882, 0.8707], ["Sc", 0.1462, 0.776, 0.7616], ["Sc", 0.3599, 0.4725, 0.7584], ["O", 0.8209, 0.1516, 0.9615], ["Sc", 0.0136, 0.8808, 0.8755], ["O", 0.2, 0.8517, 0.6707], ["Sc", 0.5391, 0.3782, 0.7008], ["O", 0.1669, 0.3243, 0.6689], ["O", 0.4998, 0.0051, 0.6677], ["O", 0.661, 0.8232, 0.9595], ["O", 0.4761, 0.1557, 0.791], ["O", 0.2111, 0.7305, 0.7226], ["O", 0.0072, 0.6871, 0.8997], ["O", 0.1385, 0.0053, 0.7229], ["O", 0.5049, 0.1521, 0.9049], ["O", 0.8224, 0.6651, 0.9625], ["O", 0.3379, 0.1612, 0.8399], ["Sc", 0.5002, 0.656, 0.6969], ["O", 0.9998, 0.4975, 0.8537], ["O", 0.4985, 0.9991, 0.9605], ["O", 0.0549, 0.2156, 0.7228], ["O", 0.3325, 0.6777, 0.6697], ["O", 0.8199, 0.1589, 0.6692], ["O", 0.5672, 0.5515, 0.728], ["O", 0.9707, 0.4396, 0.73], ["O", 0.8365, 0.8229, 0.9066], ["O", 0.7894, 0.8507, 0.7233], ["O", 0.1739, 0.5033, 0.8974], ["O", 0.1706, 0.9614, 0.788], ["Ta", 0.167, 0.1741, 0.6974], ["O", 0.6768, 0.3484, 0.7296], ["Sc", 0.1489, 0.5347, 0.7012], ["Sc", 0.6433, 0.6181, 0.9338], ["O", 0.6632, 0.3355, 0.6688], ["O", 0.151, 0.3445, 0.8441], ["O", 0.666, 0.4838, 0.7885], ["O", 0.0058, 0.9879, 0.839], ["O", 0.3296, 0.8244, 0.9079], ["Sc", 0.4929, 0.8145, 0.9278], ["Sc", 0.836, 0.0032, 0.93], ["Sc", 0.9801, 0.2985, 0.8753], ["O", 0.5151, 0.6622, 0.9013], ["O", 0.1705, 0.8384, 0.9625], ["O", 0.1676, 0.3308, 0.9624], ["O", 0.3422, 0.3005, 0.7889], ["O", 0.475, 0.9761, 0.8431], ["Sc", 0.3056, 0.1212, 0.7554], ["O", 0.6424, 0.8183, 0.8408], ["Ta", 0.3705, 0.8911, 0.7002], ["O", 0.6293, 0.3139, 0.8468], ["Sc", 0.1804, 0.1868, 0.9302], ["Sc", 0.1652, 0.5003, 0.9423], ["Sc", 0.6851, 0.1994, 0.9352], ["O", 0.5046, 0.5036, 0.6683], ["O", 0.1661, 0.44, 0.7781], ["O", 0.8238, 0.8225, 0.7938], ["O", 0.3384, 0.6677, 0.962]]}, "definitions": "The barrier for holes is the channel's valence edge less the insulator's, and that for electrons is the insulator's conduction edge less the channel's. By our own rule, the glass's valence edge passes over one filled level for every 20 anions, which in oxides usually puts it 0.2 to 0.7 eV under the highest, and with nitrogen can put it further. Its conduction edge passes over up to as many empty levels that are spread over fewer than ten atoms.", "notes_on_the_results": {"caveats": ["Half or more of this design's stacks partly crystallised, so its mean barriers aren't those of a wholly amorphous insulator."]}, "run_times": ["r²SCAN and HSE06 on the channel's crystal (8 atoms): 8 s on 16 vCPUs (Intel Xeon).", "melt, quench and vibrations of the glass with PET-MAD, 6 runs (104 atoms): 927 to 2,133 s each on 4 vCPUs (AMD EPYC, Intel Xeon).", "r²SCAN relaxation of the glass in the DFT code, 6 runs (104 atoms): 109 to 692 s each on 16 vCPUs (AMD EPYC, Intel Xeon).", "levels of the glass in the DFT code, once with HSE06 and twice with dielectric-dependent PBE0, 6 runs (104 atoms): 247 to 506 s each on 16 vCPUs (AMD EPYC, Intel Xeon).", "melt and quench of the insulator on the channel with PET-MAD, 10 runs (279 atoms): 641 to 1,990 s each on 16 vCPUs (AMD EPYC, Intel Xeon).", "r²SCAN relaxation of the stack in the DFT code, 10 runs (375 atoms): 210 to 721 s each on 16 vCPUs (Intel Xeon)."]}